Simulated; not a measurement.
{"formula": "Mg2HgCdSe4", "space_group": "I-42m", "property": "point defect", "of": {"defect": "Li on Hg's site"}, "method": {"name": "HSE06 supercell at one k-point, with the atoms held where r²SCAN+rVV10 left them after a search in PBEsol, and corrected for its size", "program": "VASP 6.6.1, with our DFT code for the band gap and the permittivities, and pydefect 0.10.1 for the correction", "known_error": "Only two deep acceptors' levels were checked, which were 0.06 and 0.13 eV deeper than measured; it binds localised holes less deeply than our study in r²SCAN, by up to 2 eV in the widest gaps."}, "notes": ["Charges from +1 to −1 were calculated, in a supercell of 48 atoms whose images lie 11.3 Å apart. There, at one mean-value k-point, away from Γ, VASP relaxed ten defect structures with PBEsol, and then, with r²SCAN+rVV10, the best at each charge that the defect held. A relaxation stops, often at its first step in the second functional, once it is predicted to gain under 4 meV more in the first or 8 meV in the second, and that gain is counted. One that runs out of steps may have up to 50 meV left. The size correction (after Kumagai and Oba) uses a static permittivity of 9.5 to 10.3 by axis.", "This Li has no valence electron left to give once the defect's charge is −1, so at +1 the further holes are on the host's atoms. Only the nearest neighbours are listed, so longer bonds may be left out.", "The remaining notes are on the crystal's structure and ground state.", "The gap in r²SCAN+rVV10 is typically 20 to 30% too narrow, by our tests.", "With spin–orbit coupling a gap in r²SCAN+rVV10 is usually too narrow, so it needn't be nearer the real one than the gap without."], "caution": "Some of these results are doubtful; see the notes after them.", "structure": {"cell": {"a": 6.047, "c": 11.946}, "sites": [["Mg", "4d", 0, 0.5, 0.25], ["Hg", "2a", 0, 0, 0], ["Cd", "2b", 0, 0, 0.5], ["Se", "8i", 0.2481, 0.2481, 0.3686]], "relaxed_in": "r²SCAN+rVV10", "starting_structure": "a calculated one from the Alexandria database"}, "values": {"host_band_gap_eV": 1.98, "stable_charges": null, "transition_levels": [{"charges": "+1/-1", "above_valence_band_eV": null, "below_conduction_band_eV": null}]}, "ground_state": {"method": "r²SCAN+rVV10", "program": "our DFT code", "energy_above_hull_meV_per_atom": 26, "magnetic_order": "none"}, "notes_on_the_results": {"notes": ["VASP then ran HSE06 on three of the defect's structures and on the perfect cell, with the atoms held. Those are the states that were stable in r²SCAN or might become so, and the hybrid hasn't tested any other charge. The valence-band top is the perfect cell's highest level, moved by r²SCAN's step from its k-point to the true top, and the gap of 2.0 eV is HSE06's by our DFT code. These values leave out spin–orbit coupling, which narrows the ground state's gap by 0.11 eV.", "As the Fermi level rises through the gap, the defect's charge seems to go from +1 to −1. (+1/−1) isn't settled: at a charge of 0, the study in r²SCAN, with self-interaction taken out, traps its hole, and the hybrid binds it less than that study does, and by under 0.6 eV if at all, on a structure from that study. Whatever that state's energy, the charges +1 and −1 cross 0.32 eV above the valence-band top and 1.66 eV below the conduction-band bottom, so the acceptor level is at least that deep. The charge of +1 may not be stable at all, since the state at a charge of 0 may lie lower.", "Counting from the valence-band top, the study from r²SCAN+rVV10's energies, in the same gap, has (0/−1) at 0.38 eV. That study's energy at a charge of 0 isn't plain r²SCAN's, whose self-interaction tends to spread a carrier. The trapped hole's energy is taken from its orbital, as calculated in the same structure without that carrier.", "At a charge of −1, it has 4 Se at 2.55 Å, where Hg had 4 Se at 2.67 Å. At a charge of +1, it has 4 Se at 2.43 to 2.58 Å, where Hg had 4 Se at 2.67 Å, and lies 0.5 Å off the site, and 2 Se atoms have moved 0.9 to 1.0 Å off their sites, and two Se have formed a bond of 2.43 Å.", "With self-interaction taken out, the study in r²SCAN traps a hole 0.38 eV from the valence-band top, at a charge of 0. Methods can differ by half an eV or more on such a carrier, even on one structure.", "These further numbers aren't settled. A state at a charge of 0 isn't counted, since a carrier is bound less than in r²SCAN with its self-interaction taken out. If it is counted, then by HSE06's own states, at +1, 0 and −1, the metastable (0/−1) lies 0.04 eV above the valence-band top.", "No starting structure put a second hole into the first one's distortion, so a state with two may lie lower than any here, which would deepen its level or add one."]}, "run_times": {"this_property": ["Our DFT code, r²SCAN single point, 2 runs (8 atoms): 9 s (75 k-points) and 14 s (200 k-points) on 4 vCPUs (AMD EPYC).", "Our DFT code, r²SCAN single point with band energies, 2 runs (8 atoms, 75 k-points): 8 s (bands at 3 k-points) and 26 s (bands at 49 k-points) on 4 vCPUs (AMD EPYC).", "Our DFT code, HSE06 single point with band energies (8 atoms, 75 k-points, bands at 1 k-point): 48 s on 16 vCPUs (AMD EPYC).", "Our DFT code, r²SCAN single point with band energies (8 atoms, 5×5×5 k-mesh, bands at 4 k-points): 7 s on 4 vCPUs (Intel Xeon 6975P-C).", "Our DFT code, r²SCAN DFPT Γ-point phonons, permittivity and Born charges with their ground state (8 atoms, 75 k-points, 7×7×7 k-mesh for the density and further k-points of its own for the field's response): 2.9 min on 4 vCPUs (Intel Xeon Platinum 8488C).", "pydefect, finite-size charge corrections, 15 runs: 2 to 3 s each on 4 vCPUs (AMD EPYC), summing to 35 s.", "Its runs, timed or not, include those on the perfect crystal, and the semilocal search for the defect's structures."]}}